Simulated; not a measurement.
{"formula": "LiVCoGa", "space_group": "F-43m", "property": "band gap", "method": {"name": "HSE06, without phonons or spin–orbit coupling, but for the values that name the coupling", "program": "dft", "known_error": "In our tests on eight compounds of Cr, Fe, Co or Ni without moments, HSE06's gap was always wider than the measured one, by 0.5 to 2.3 eV, about as much as it lay above plain r²SCAN's."}, "notes": ["The remaining notes are on the crystal's structure and ground state.", "r²SCAN puts the magnetic metals Cr, Fe and Co too low in energy beside many of their compounds, so one that has been made can seem unstable, most of all where that element is among its competing phases."], "structure": {"cell": {"a": 5.696}, "sites": [["Li", "4a", 0, 0, 0], ["V", "4c", 0.25, 0.25, 0.25], ["Co", "4b", 0.5, 0.5, 0.5], ["Ga", "4d", 0.75, 0.75, 0.75]], "relaxed_in": "r²SCAN", "starting_structure": "a calculated one from the Alexandria database"}, "values": {"band_gap_eV": 1.35, "gap_type": "direct", "valence_top_at": "W", "conduction_bottom_at": "W", "least_direct_gap_eV": 1.35, "band_gap_with_spin_orbit_eV": 1.33}, "ground_state": {"method": "r²SCAN", "program": "dft", "energy_above_hull_meV_per_atom": 66, "band_gap_eV": 0.75, "magnetic_order": "none"}, "notes_on_the_results": {"notes": ["The gap with spin–orbit coupling is HSE06's, less the 0.02 eV that the coupling takes from the gap in r²SCAN on this structure."]}, "run_times": {"this_property": ["HSE06 single point with band energies (4 atoms, 7×7×7 k-mesh, bands at 5 k-points): 14 s on 16 vCPUs (Intel Xeon).", "r²SCAN+SOC single point with band energies (4 atoms, 7×7×7 k-mesh, with a search for the band edges over many further k-points): 13 s on 4 vCPUs (Intel Xeon).", "Together these used 4.6 vCPU-minutes.", "Of these, the runs added for a study of the band edges with spin–orbit coupling (methods run: r²SCAN+SOC) used 52 vCPU-seconds.", "A calculation may also rest on runs that weren't added for it."]}}